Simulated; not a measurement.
{"formula": "ZrTi3Sb2As2", "space_group": "P3m1", "property": "plasma frequency and Fermi velocity", "method": {"name": "r²SCAN", "program": "The DFT code and BoltzTraP2 26.3.1", "known_error": "In our tests on 28 metals, its plasma frequencies missed the measured ones by 13% in the median and were mostly too high, most of all in the magnets Fe and FeSn, at 1.7 and 2.6 times the measured."}, "notes": ["BoltzTraP2 interpolated the bands from 3080 irreducible k-points. The sums over the Fermi surface are at 300 K, without spin–orbit coupling. The plasma frequency is Drude's, unscreened. All electrons are taken to have one mean free path λ, which isn't calculated. Correlations that make electrons heavier are left out."], "structure": {"cell": {"a": 3.797, "c": 12.772}, "sites": [["Zr", "1a", 0, 0, 0], ["Ti", "1a", 0, 0, 0.293], ["Ti", "1b", "1/3", "2/3", 0.4993], ["Ti", "1b", "1/3", "2/3", 0.7793], ["Sb", "1a", 0, 0, 0.6391], ["Sb", "1b", "1/3", "2/3", 0.154], ["As", "1c", "2/3", "1/3", 0.3962], ["As", "1c", "2/3", "1/3", 0.8802]], "relaxed_in": "r²SCAN", "starting_structure": "a calculated one from the Open Quantum Materials Database"}, "values": {"plasma_frequency_eV": 2.15, "rms_fermi_velocity_1e5_m_per_s": 2.97, "resistivity_times_mean_free_path_1e-16_ohm_m2": 34.2, "lowest_plasma_frequency_eV": 1.78, "highest_plasma_frequency_eV": 2.31, "resistivity_times_mean_free_path_along_best_axis_1e-16_ohm_m2": 29.7, "resistivity_times_mean_free_path_along_worst_axis_1e-16_ohm_m2": 49.5}, "ground_state": {"method": "r²SCAN", "program": "dft", "energy_above_hull_meV_per_atom": 6, "magnetic_order": "none"}, "notes_on_the_results": {"notes": ["The plasma frequency is 2.31 eV in the ab plane and 1.78 along c, with a root mean square of 2.15. On their own k-mesh, these sums have 0.40 states per eV and atom at the Fermi level.", "The resistivity times λ is 29.7 × 10⁻¹⁶ Ω m² in the ab plane and 49.5 along c, with a harmonic mean of 34.2."]}, "run_times": {"this_property": ["r²SCAN single point with band energies (8 atoms, 324 k-points, bands at 69 k-points): 22 s on 4 vCPUs (AMD EPYC).", "r²SCAN single point with band energies, 9 runs (8 atoms, 324 k-points): from 12 s (bands at 180 k-points) to 49 s (bands at 1,540 k-points) on 16 vCPUs (AMD EPYC), summing to 4.1 min.", "BoltzTraP2, band interpolation and Boltzmann transport, 5 runs (8 atoms, 8 bands): from 4 s (69 irreducible k-points) to 72 s (3,080 irreducible k-points) on 4 vCPUs (AMD EPYC), summing to 97 s.", "Together these used 73 vCPU-minutes."]}}